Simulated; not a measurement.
{"formula": "Li2SrCaCl6", "space_group": "R3", "property": "spin–orbit splittings at the band edges", "method": {"name": "r²SCAN with spin–orbit coupling", "program": "dft", "known_error": "In our tests on 11 semiconductors with no atom heavier than tellurium, r²SCAN's split-off energies were typically 5% under the measured ones (in Carrier and Wei, arXiv:cond-mat/0403409), while its gaps are usually too narrow, and its spin splittings have had only one test against measurement (Sakano et al., arXiv:1205.3005)."}, "notes": ["The bands, and so the gap, were made self-consistent with spin–orbit coupling, with no atom moved.", "The remaining notes are on the crystal's structure and ground state.", "The gap of a halide in r²SCAN+rVV10 is typically 25 to 35% too narrow, by our tests."], "caution": "Some of these results are doubtful; see the notes after them.", "values": {"r²SCAN_gap_without_the_coupling_eV": 6.35, "r²SCAN_gap_with_the_coupling_eV": 6.33, "valence_top_at": "Γ", "conduction_bottom_at": "Γ", "valence_spin_splitting_meV": 0, "valence_spin_splitting_coefficient_α_eV_Å": "under 0.05", "conduction_spin_splitting_meV": 0, "conduction_spin_splitting_coefficient_α_eV_Å": "under 0.05"}, "structure": {"cell": {"a": 6.752, "c": 17.897}, "sites": [["Li", "3a", 0, 0, 0], ["Li", "3a", 0, 0, 0.4964], ["Sr", "3a", 0, 0, 0.2078], ["Ca", "3a", 0, 0, 0.7002], ["Cl", "9b", 0.0051, 0.3733, 0.7605], ["Cl", "9b", 0.0085, 0.6084, 0.2624]], "relaxed_in": "r²SCAN+rVV10", "starting_structure": "a calculated one from the Alexandria database"}, "ground_state": {"method": "r²SCAN+rVV10", "program": "dft", "energy_above_hull_meV_per_atom": 42, "magnetic_order": "none"}, "notes_on_the_results": {"notes": ["Without the coupling, the valence edge at Γ has three levels within 116 meV. With it, the second pair of levels there lies 96 meV lower than the first, and the third 185 meV lower. The closest fit to one threefold level has a split-off energy of 109 meV. That doesn't count as a value, since without the coupling another level lies only 178 meV beyond them, and may be among those pairs.", "Without the coupling, the conduction edge isn't a threefold level that lies clear of the other bands, so it gets no split-off energy.", "Spins at the valence edge: the band's two branches lie within 1 meV of each other. Near Γ they have no splitting that is linear in k, or one with a coefficient under 0.05 eV Å. The fit gives about 0.031, which is too small to be resolved here.", "Spins at the conduction edge: the band's two branches lie within 1 meV of each other. Near Γ they have no splitting that is linear in k, or one with a coefficient under 0.05 eV Å. The fit gives about 0.011, which is too small to be resolved here."]}, "run_times": {"this_property": ["r²SCAN single point, 2 runs (10 atoms): 5 s (50 k-points) and 9 s (196 k-points) on 4 vCPUs (Intel Xeon).", "r²SCAN single point with band energies, 2 runs (10 atoms, 50 k-points): 5 s (bands at 3 k-points) and 10 s (bands at 40 k-points) on 4 vCPUs (Intel Xeon).", "r²SCAN+SOC single point with band energies (10 atoms, 50 k-points, with a search for the band edges over many further k-points): 11 s on 16 vCPUs (AMD EPYC).", "Together these used 4.9 vCPU-minutes."]}}